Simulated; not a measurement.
{"formula": "NiPd2Pt6", "space_group": "C2/m", "property": "relaxed structure and formation energy", "method": {"name": "r²SCAN", "program": "dft", "known_error": "On magnetic metals in our tests, it missed measured formation enthalpies by 0.08 eV per atom and volumes by 2% on average. Its competing phases and elements may have used any of our builds. Put on one zero, their energies agreed within 0.13 meV per atom in nine of ten, but about one magnetic run in fifty ended in another state."}, "notes": ["A learned potential took the relaxation's first steps, and DFT finished it. No distortion of lower symmetry was looked for, except any that an order of spins or orbitals brings, so the crystal may be unstable against one.", "The values with spin–orbit coupling rest on a further run, with no atom moved and the spins started along c. All the others leave it out.", "The hull is built from a list of measured and predicted phases of these elements, in the same method. Most of those were relaxed by a learned potential and then loosely by DFT, which in a few left the potential's cell as it was.", "In our tests the cohesive energies of 22 transition metals missed by 0.4 eV per atom on average, and a compound carries its elements' errors in proportion.", "The states at the Fermi level are averaged over about 0.1 eV.", "A label such as Pt1 counts that element's sites, in the structure's order.", "The formation energy is relative to ferromagnetic fcc Ni, fcc Pd (ferromagnetic in r²SCAN, unlike the real metal; the moments lower that metal by about 10 meV per Pd atom) and fcc Pt.", "Our list of phases has no other structure of this formula, so none was compared.", "r²SCAN can give a metal moments that are too large, or that the real one lacks, and can choose the wrong order."], "structure": {"cell": {"a": 8.756, "b": 3.887, "c": 8.259, "beta": 108.44}, "sites": [["Ni", "2a", 0, 0, 0], ["Pd", "4i", 0.3342, 0, 0.446], ["Pt", "4i", 0.0046, 0, 0.6766], ["Pt", "4i", 0.3271, 0, 0.1095], ["Pt", "4i", 0.3428, 0, 0.7849]], "relaxed_in": "r²SCAN", "before_relaxation": {"source": "a calculated one from the Alexandria database", "space_group": "C2/m", "cell": {"a": 8.783, "b": 3.93, "c": 8.335, "beta": 108.36}, "sites": [["Ni", "2a", 0, 0, 0], ["Pd", "4i", 0.3334, 0, 0.4453], ["Pt", "4i", 0.0046, 0, 0.6746], ["Pt", "4i", 0.3282, 0, 0.1082], ["Pt", "4i", 0.3421, 0, 0.7846]]}}, "values": {"formation_energy_eV_per_atom": -0.055, "energy_above_hull_meV_per_atom": 13, "cohesive_energy_eV_per_atom": 5.27, "band_gap_eV": 0.0, "states_at_fermi_level_per_eV_per_atom": 1.16, "unenhanced_sommerfeld_coefficient_mJ_per_K2_per_mol_of_atoms": 2.73, "density_g_per_cm3": 17.96, "volume_Å3_per_atom": 14.81, "magnetic_order": "ferromagnetic", "kind_of_order_is_decided_in_this_method": true, "net_moment_μB_per_formula_unit": 3.22, "formation_energy_with_spin_orbit_eV_per_atom": -0.051, "band_gap_with_spin_orbit_eV": 0.0, "states_at_fermi_level_with_spin_orbit_per_eV_per_atom": 1.23, "dimensions_of_bonding": 3, "is_polar": false, "nearest_neighbours_Å": {"Ni–Pt": 2.68, "Pt–Pt": 2.71, "Pd–Pd": 2.75}, "neighbours": {"Ni": "12 Pt at 2.68 to 2.78 Å [cuboctahedron]", "Pd": "3 Pd at 2.75 Å and 9 Pt at 2.76 to 2.82 Å [cuboctahedron]", "Pt1": "1 Ni at 2.68 Å, 6 Pt (4 at 2.72, 1 at 2.81 and 1 at 2.89 Å) and 5 Pd (2 at 2.77, 2 at 2.80 and 1 at 2.82 Å) [cuboctahedron]", "Pt2": "8 Pt at 2.71 to 2.75 Å, 3 Ni (1 at 2.72 and 2 at 2.78 Å) and 1 Pd at 2.76 Å [cuboctahedron]", "Pt3": "2 Ni at 2.70 Å, 7 Pt at 2.72 to 2.81 Å and 3 Pd (1 at 2.78 and 2 at 2.82 Å) [cuboctahedron]"}, "shortest_distances_of_other_pairs_Å": {"Ni–Ni": 3.89, "Ni–Pd": 3.91}, "lowest_mixture_of_other_formulas": [{"formula": "PdPt3", "space_group": "Cmmm", "share_of_atoms": 0.543, "formation_energy_eV_per_atom": -0.03, "structure_is_from": "Alexandria"}, {"formula": "NiPdPt2", "space_group": "P4/mmm", "share_of_atoms": 0.346, "formation_energy_eV_per_atom": -0.12, "structure_is_from": "Alexandria"}, {"formula": "Ni2Pt7", "space_group": "P-31m", "share_of_atoms": 0.111, "formation_energy_eV_per_atom": -0.093, "structure_is_from": "Alexandria"}], "energy_above_that_mixture_meV_per_atom": 13}, "run_times": {"relaxation_and_ground_state": ["The learned potential PET-OMat, first guess at the structure, which DFT may not use (9 atoms): 10 s on 4 vCPUs (AMD EPYC).", "r²SCAN single point, 2 runs (9 atoms): 17 s (72 k-points, spin-polarised) and 19 s (320 k-points, light settings) on 4 vCPUs (AMD EPYC).", "r²SCAN single point, 16 runs (spin-polarised): from 13 s (9 atoms, 320 k-points, light settings) to 4.1 min (36 atoms, 120 k-points, light settings) on 16 vCPUs (AMD EPYC), summing to 13 min.", "r²SCAN relaxation, 4 runs (spin-polarised): from 16 s (9 atoms, 288 k-points, 2 steps) to 2.5 min (36 atoms, 196 k-points, 4 steps) on 16 vCPUs (AMD EPYC), summing to 4.4 min.", "r²SCAN single point with band energies (9 atoms, 784 k-points, bands at 467 k-points, spin-polarised): 49 s on 16 vCPUs (AMD EPYC).", "r²SCAN single point with density of states (9 atoms, 144 k-points, 1,152-point k-mesh for the density of states, spin-polarised): 50 s on 16 vCPUs (Intel Xeon).", "r²SCAN+SOC single point with density of states (9 atoms, 144 k-points, 1,152-point k-mesh for the density of states): 77 s on 16 vCPUs (AMD EPYC).", "Together these used 5.5 vCPU-hours."]}}